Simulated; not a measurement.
{"formula": "CeAm2O4", "space_group": "Pbam", "property": "plasma frequency and Fermi velocity", "method": {"name": "r²SCAN+U (U = 1 eV on Ce)", "program": "The DFT code and BoltzTraP2 26.3.1", "known_error": "In our tests on 28 metals, its plasma frequencies missed the measured ones by 13% in the median and were mostly too high, most of all in the magnets Fe and FeSn, at 1.7 and 2.6 times the measured."}, "notes": ["BoltzTraP2 interpolated the bands from 402 irreducible k-points. The sums over the Fermi surface are at 300 K, without spin–orbit coupling. The plasma frequency is Drude's, unscreened. All electrons are taken to have one mean free path λ, which isn't calculated. Correlations that make electrons heavier are left out.", "In reality an actinide's 5f bands are much changed by spin–orbit coupling and by correlation, which are left out, so these figures are only a rough guide wherever those bands reach the Fermi level.", "These figures depend on the U, and this method can leave a real Mott insulator metallic.", "These are the figures of the magnetic order that is given, and can change much with that order.", "Where Ce's 4f states lie at the Fermi level, their correlation can make the real velocity and plasma frequency far lower.", "The remaining notes are on the crystal's structure and ground state.", "Nearly all the compounds of Am from which the hull is built are copies of like elements' compounds, so a missing competing phase is likelier than usual.", "A partly filled 5f shell has several states in r²SCAN, and a calculation can end in one that is up to 0.1 eV per atom above the lowest, with another gap and another ranking of the magnetic orders. In our tests against measurement, r²SCAN bound trivalent americium too weakly, by about 0.8 eV for each Am atom, and tetravalent by 0.4. So it can make americium divalent where it really isn't.", "The ground state's moments on americium are the spins alone, without the orbital moments that spin–orbit coupling brings. In trivalent americium, the usual kind, the orbital moment cancels the spin, so americium may really have no moment.", "r²SCAN+U can choose the wrong magnetic order, or give one to a crystal that really has none."], "caution": "The crystal's structure or ground state is in some doubt; see the notes after the results.", "structure": {"cell": {"a": 5.98, "b": 10.328, "c": 3.64}, "sites": [["Ce", "2a", 0, 0, 0], ["Am", "4h", 0.0505, 0.325, 0.5], ["O", "4g", 0.1647, 0.7875, 0], ["O", "4h", 0.2523, 0.0308, 0.5]], "relaxed_in": "r²SCAN+U (U = 1 eV on Ce)", "starting_structure": "a guess, made by putting other elements into another crystal's structure, with its cell estimated from like compounds, by learned potentials and a fit to DFT's volumes"}, "values": {"plasma_frequency_eV": 0.66, "rms_fermi_velocity_1e5_m_per_s": 0.46, "resistivity_times_mean_free_path_1e-16_ohm_m2": 65.5, "lowest_plasma_frequency_eV": 0.62, "highest_plasma_frequency_eV": 0.72, "resistivity_times_mean_free_path_along_best_axis_1e-16_ohm_m2": 56.8, "resistivity_times_mean_free_path_along_worst_axis_1e-16_ohm_m2": 77.6, "spin_polarisation_of_current_percent": 100}, "ground_state": {"method": "r²SCAN+U", "program": "dft", "energy_above_hull_meV_per_atom": 2, "magnetic_order": "ferromagnetic", "kind_of_order_is_decided_in_this_method": false}, "notes_on_the_results": {"notes": ["The plasma frequency is 0.72 eV along b, 0.62 along a and 0.62 along c, with a root mean square of 0.66.", "The resistivity times λ is 56.8 × 10⁻¹⁶ Ω m² along b, 65.5 along a and 77.6 along c, with a harmonic mean of 65.5.", "The mean plasma frequency is 0.66 eV for the majority spin and 0.00 eV for the minority spin, which add in squares. In these sums the two spins have 1.27 and 0.00 states per eV and atom. With one relaxation time, the current's spin polarisation is 100%, in favour of the majority spin.", "The remaining notes are on the crystal's structure and ground state.", "Two compounds that might be among its lowest competing phases, Ce₁₅AmO₂₄ (structure by analogy, space group C2, with 40 atoms in its primitive cell) and Ce₅Am₁₁O₂₄ (structure by analogy, space group P1, with 40 atoms in its primitive cell), went uncalculated, so the energy above the hull may be too low.", "The magnetic order is undecided, since the lowest states are too close to rank with confidence.", "r²SCAN puts the filled 5f levels of americium too high and the empty ones too low, which can close a gap, and then makes its magnetic order unreliable. Such salts are usually insulators, so the real crystal may well have a gap."]}, "run_times": {"this_property": ["r²SCAN+U single point with band energies, 5 runs (14 atoms, 392 k-points, spin-polarised): from 2.0 min (bands at 70 k-points) to 3.8 min (bands at 402 k-points) on 16 vCPUs (Intel Xeon), summing to 14 min.", "BoltzTraP2, band interpolation and Boltzmann transport, 3 runs (14 atoms, 15 bands): from 5 s (70 irreducible k-points) to 5 s (402 irreducible k-points) on 4 vCPUs (AMD EPYC), summing to 15 s.", "Together these used 3.9 vCPU-hours."]}}